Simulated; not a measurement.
{"formula": "CaMo2O7", "space_group": "P2_1", "property": "shifts of the vibrations at Γ with pressure", "method": {"name": "harmonic modes at Γ, from force constants by perturbation theory in r²SCAN, in cells with 2% less and more volume, with the shape and atoms relaxed", "program": "The DFT code, with our own scripts for the modes and their slopes", "known_error": "In our tests on 14 insulators without moments, half of 62 measured slopes, all under 10 cm⁻¹ per GPa, were met within 0.4, and nine in ten within 1.1."}, "notes": ["A Grüneisen parameter is −d ln ν/d ln V, and a slope is that times the frequency over the bulk modulus, both at zero pressure and 0 K.", "Under 50 cm⁻¹ neither a Grüneisen parameter nor a slope counts as a value, since a small error in the forces can change them much.", "In our tests, two codes' Grüneisen parameters differed by up to 0.15 for lines above 170 cm⁻¹, and mostly by up to 0.4 for those from 90 to 150, and none under 90 was compared. For a line near 90 cm⁻¹ that pressure softens fast, they were −5.9 and −4.4.", "Polar modes are taken at their transverse frequencies.", "The cell's angles change too, so the axes' changes needn't add up to the volume's.", "Wavevectors q are in the reciprocal axes of the conventional cell.", "The remaining notes are on the crystal's structure and ground state.", "In a wide-gap oxide of Ti, V, Nb, Ta, Mo or W, the gap in r²SCAN is typically 0 to 15% below the measured edge of absorption, by our tests."], "caution": "Some of these results are doubtful; see the notes after them.", "structure": {"cell": {"a": 6.99, "b": 7.333, "c": 7.359, "beta": 100.93}, "sites": [["Ca", "2a", 0.1264, 0, 0.0391], ["Mo", "2a", 0.2429, 0.1082, 0.5648], ["Mo", "2a", 0.3541, 0.5095, 0.0878], ["O", "2a", 0.1019, 0.0457, 0.7267], ["O", "2a", 0.1699, 0.9959, 0.3533], ["O", "2a", 0.1865, 0.6843, 0.012], ["O", "2a", 0.2056, 0.3163, 0.0663], ["O", "2a", 0.2274, 0.3369, 0.5315], ["O", "2a", 0.4765, 0.9905, 0.0546], ["O", "2a", 0.4925, 0.548, 0.3247]], "relaxed_in": "r²SCAN", "starting_structure": "a calculated one from the Alexandria database"}, "values": {"highest_mode_slope_cm-1_per_GPa": 1.3, "highest_mode_gruneisen_parameter": 0.03, "least_gruneisen_parameter_of_modes_from_50_cm-1": null, "modes": [{"frequency_cm-1": 37, "symmetry": "B", "allowed_in": "Raman and infrared", "gruneisen_parameter": null, "slope_cm-1_per_GPa": null, "kinetic_energy_and_motion": "Mo 52%, O 48%; turns Mo₂O₇ groups"}, {"frequency_cm-1": 38, "symmetry": "A", "allowed_in": "Raman and infrared", "gruneisen_parameter": null, "slope_cm-1_per_GPa": null, "kinetic_energy_and_motion": "Mo 54%, O 41%; shifts Mo₂O₇ groups"}, {"frequency_cm-1": 50, "symmetry": "A", "allowed_in": "Raman and infrared", "gruneisen_parameter": null, "slope_cm-1_per_GPa": null, "kinetic_energy_and_motion": "O 52%, Mo 37%"}, {"frequency_cm-1": 52, "symmetry": "B", "allowed_in": "Raman and infrared", "gruneisen_parameter": null, "slope_cm-1_per_GPa": null, "kinetic_energy_and_motion": "O 68%, Mo 28%"}, {"frequency_cm-1": 59, "symmetry": "A", "allowed_in": "Raman and infrared", "gruneisen_parameter": null, "slope_cm-1_per_GPa": null, "kinetic_energy_and_motion": "O 52%, Mo 47%"}, {"frequency_cm-1": 70, "symmetry": "A", "allowed_in": "Raman and infrared", "gruneisen_parameter": null, "slope_cm-1_per_GPa": null, "kinetic_energy_and_motion": "O 61%, Mo 34%"}, {"frequency_cm-1": 73, "symmetry": "B", "allowed_in": "Raman and infrared", "gruneisen_parameter": 0.6, "slope_cm-1_per_GPa": 2.0, "kinetic_energy_and_motion": "Mo 51%, O 45%"}, {"frequency_cm-1": 76, "symmetry": "B", "allowed_in": "Raman and infrared", "gruneisen_parameter": null, "slope_cm-1_per_GPa": null, "kinetic_energy_and_motion": "O 90%; bends Mo₂O₇ groups"}, {"frequency_cm-1": 81, "symmetry": "A", "allowed_in": "Raman and infrared", "gruneisen_parameter": 0.9, "slope_cm-1_per_GPa": 3.5, "kinetic_energy_and_motion": "O 58%, Mo 31%"}, {"frequency_cm-1": 106, "symmetry": "B", "allowed_in": "Raman and infrared", "gruneisen_parameter": null, "slope_cm-1_per_GPa": null, "kinetic_energy_and_motion": "O 67%, Mo 23%"}, {"frequency_cm-1": 107, "symmetry": "B", "allowed_in": "Raman and infrared", "gruneisen_parameter": null, "slope_cm-1_per_GPa": null, "kinetic_energy_and_motion": "O 62%, Ca 20%, Mo 18%; bends Mo₂O₇ groups"}, {"frequency_cm-1": 107, "symmetry": "A", "allowed_in": "Raman and infrared", "gruneisen_parameter": 1.8, "slope_cm-1_per_GPa": 8.9, "kinetic_energy_and_motion": "O 68%, Mo 20%"}, {"frequency_cm-1": 118, "symmetry": "B", "allowed_in": "Raman and infrared", "gruneisen_parameter": -0.7, "slope_cm-1_per_GPa": -3.5, "kinetic_energy_and_motion": "O 55%, Mo 24%, Ca 21%; bends Mo₂O₇ groups"}, {"frequency_cm-1": 134, "symmetry": "A", "allowed_in": "Raman and infrared", "gruneisen_parameter": 0.0, "slope_cm-1_per_GPa": -0.1, "kinetic_energy_and_motion": "Ca 42%, O 36%, Mo 22%"}, {"frequency_cm-1": 154, "symmetry": "A", "allowed_in": "Raman and infrared", "gruneisen_parameter": 0.8, "slope_cm-1_per_GPa": 5.5, "kinetic_energy_and_motion": "O 85%"}, {"frequency_cm-1": 182, "symmetry": "A", "allowed_in": "Raman and infrared", "gruneisen_parameter": 0.21, "slope_cm-1_per_GPa": 1.7, "kinetic_energy_and_motion": "O 75%, Mo 19%; bends Mo₂O₇ groups"}, {"frequency_cm-1": 187, "symmetry": "A", "allowed_in": "Raman and infrared", "gruneisen_parameter": 0.64, "slope_cm-1_per_GPa": 5.4, "kinetic_energy_and_motion": "O 45%, Ca 31%, Mo 24%; bends Mo₂O₇ groups"}, {"frequency_cm-1": 192, "symmetry": "B", "allowed_in": "Raman and infrared", "gruneisen_parameter": 0.13, "slope_cm-1_per_GPa": 1.2, "kinetic_energy_and_motion": "O 75%, Mo 18%; bends Mo₂O₇ groups"}, {"frequency_cm-1": 195, "symmetry": "B", "allowed_in": "Raman and infrared", "gruneisen_parameter": 1.55, "slope_cm-1_per_GPa": 13.8, "kinetic_energy_and_motion": "Ca 47%, O 37%, Mo 15%"}, {"frequency_cm-1": 197, "symmetry": "A", "allowed_in": "Raman and infrared", "gruneisen_parameter": 0.85, "slope_cm-1_per_GPa": 7.6, "kinetic_energy_and_motion": "O 65%, Ca 18%, Mo 17%; bends Mo₂O₇ groups"}, {"frequency_cm-1": 200, "symmetry": "B", "allowed_in": "Raman and infrared", "gruneisen_parameter": 1.38, "slope_cm-1_per_GPa": 12.6, "kinetic_energy_and_motion": "O 64%, Ca 23%; bends Mo₂O₇ groups"}, {"frequency_cm-1": 212, "symmetry": "A", "allowed_in": "Raman and infrared", "gruneisen_parameter": 0.88, "slope_cm-1_per_GPa": 8.6, "kinetic_energy_and_motion": "O 61%, Ca 37%"}, {"frequency_cm-1": 217, "symmetry": "B", "allowed_in": "Raman and infrared", "gruneisen_parameter": 0.02, "slope_cm-1_per_GPa": 0.2, "kinetic_energy_and_motion": "O 74%, Ca 18%; bends Mo₂O₇ groups"}, {"frequency_cm-1": 234, "symmetry": "A", "allowed_in": "Raman and infrared", "gruneisen_parameter": 1.81, "slope_cm-1_per_GPa": 19.3, "kinetic_energy_and_motion": "O 56%, Ca 29%; bends Mo₂O₇ groups"}, {"frequency_cm-1": 245, "symmetry": "B", "allowed_in": "Raman and infrared", "gruneisen_parameter": 1.92, "slope_cm-1_per_GPa": 21.4, "kinetic_energy_and_motion": "Ca 51%, O 40%"}, {"frequency_cm-1": 271, "symmetry": "B", "allowed_in": "Raman and infrared", "gruneisen_parameter": 0.11, "slope_cm-1_per_GPa": 1.4, "kinetic_energy_and_motion": "O 44%, Ca 40%, Mo 16%"}, {"frequency_cm-1": 272, "symmetry": "A", "allowed_in": "Raman and infrared", "gruneisen_parameter": 0.24, "slope_cm-1_per_GPa": 3.0, "kinetic_energy_and_motion": "Ca 43%, O 37%, Mo 19%"}, {"frequency_cm-1": 284, "symmetry": "A", "allowed_in": "Raman and infrared", "gruneisen_parameter": -0.48, "slope_cm-1_per_GPa": -6.2, "kinetic_energy_and_motion": "O 90%; bends Mo₂O₇ groups"}, {"frequency_cm-1": 295, "symmetry": "B", "allowed_in": "Raman and infrared", "gruneisen_parameter": -0.06, "slope_cm-1_per_GPa": -0.8, "kinetic_energy_and_motion": "O 87%; bends Mo₂O₇ groups"}, {"frequency_cm-1": 303, "symmetry": "A", "allowed_in": "Raman and infrared", "gruneisen_parameter": 0.15, "slope_cm-1_per_GPa": 2.0, "kinetic_energy_and_motion": "O 92%; bends Mo₂O₇ groups"}, {"frequency_cm-1": 320, "symmetry": "A", "allowed_in": "Raman and infrared", "gruneisen_parameter": 0.81, "slope_cm-1_per_GPa": 11.8, "kinetic_energy_and_motion": "O 75%; bends Mo₂O₇ groups"}, {"frequency_cm-1": 322, "symmetry": "B", "allowed_in": "Raman and infrared", "gruneisen_parameter": -0.03, "slope_cm-1_per_GPa": -0.4, "kinetic_energy_and_motion": "O 78%; bends Mo₂O₇ groups"}, {"frequency_cm-1": 327, "symmetry": "A", "allowed_in": "Raman and infrared", "gruneisen_parameter": 0.48, "slope_cm-1_per_GPa": 7.2, "kinetic_energy_and_motion": "O 86%; bends Mo₂O₇ groups"}, {"frequency_cm-1": 332, "symmetry": "B", "allowed_in": "Raman and infrared", "gruneisen_parameter": 0.42, "slope_cm-1_per_GPa": 6.3, "kinetic_energy_and_motion": "O 82%; bends Mo₂O₇ groups"}, {"frequency_cm-1": 340, "symmetry": "B", "allowed_in": "Raman and infrared", "gruneisen_parameter": 0.48, "slope_cm-1_per_GPa": 7.4, "kinetic_energy_and_motion": "O 91%; bends Mo₂O₇ groups"}, {"frequency_cm-1": 343, "symmetry": "A", "allowed_in": "Raman and infrared", "gruneisen_parameter": -0.13, "slope_cm-1_per_GPa": -2.0, "kinetic_energy_and_motion": "O 90%; bends Mo₂O₇ groups"}, {"frequency_cm-1": 344, "symmetry": "B", "allowed_in": "Raman and infrared", "gruneisen_parameter": 0.3, "slope_cm-1_per_GPa": 4.7, "kinetic_energy_and_motion": "O 89%; bends Mo₂O₇ groups"}, {"frequency_cm-1": 351, "symmetry": "B", "allowed_in": "Raman and infrared", "gruneisen_parameter": 0.31, "slope_cm-1_per_GPa": 5.0, "kinetic_energy_and_motion": "O 89%; bends Mo₂O₇ groups"}, {"frequency_cm-1": 353, "symmetry": "A", "allowed_in": "Raman and infrared", "gruneisen_parameter": 0.34, "slope_cm-1_per_GPa": 5.5, "kinetic_energy_and_motion": "O 90%; bends Mo₂O₇ groups"}, {"frequency_cm-1": 380, "symmetry": "A", "allowed_in": "Raman and infrared", "gruneisen_parameter": 0.48, "slope_cm-1_per_GPa": 8.3, "kinetic_energy_and_motion": "O 89%; bends Mo₂O₇ groups"}, {"frequency_cm-1": 391, "symmetry": "B", "allowed_in": "Raman and infrared", "gruneisen_parameter": 0.43, "slope_cm-1_per_GPa": 7.7, "kinetic_energy_and_motion": "O 84%; bends Mo₂O₇ groups"}, {"frequency_cm-1": 494, "symmetry": "B", "allowed_in": "Raman and infrared", "gruneisen_parameter": -0.24, "slope_cm-1_per_GPa": -5.4, "kinetic_energy_and_motion": "O 67%, Mo 32%; stretches Mo–O symmetrically"}, {"frequency_cm-1": 497, "symmetry": "A", "allowed_in": "Raman and infrared", "gruneisen_parameter": -0.21, "slope_cm-1_per_GPa": -4.8, "kinetic_energy_and_motion": "O 67%, Mo 33%; stretches Mo–O symmetrically"}, {"frequency_cm-1": 770, "symmetry": "B", "allowed_in": "Raman and infrared", "gruneisen_parameter": 0.3, "slope_cm-1_per_GPa": 10.5, "kinetic_energy_and_motion": "O 84%, Mo 16%; stretches Mo–O antisymmetrically"}, {"frequency_cm-1": 775, "symmetry": "A", "allowed_in": "Raman and infrared", "gruneisen_parameter": 0.29, "slope_cm-1_per_GPa": 10.1, "kinetic_energy_and_motion": "O 84%, Mo 16%; stretches Mo–O antisymmetrically"}, {"frequency_cm-1": 855, "symmetry": "A", "allowed_in": "Raman and infrared", "gruneisen_parameter": 0.12, "slope_cm-1_per_GPa": 4.7, "kinetic_energy_and_motion": "O 80%, Mo 20%; stretches Mo–O antisymmetrically"}, {"frequency_cm-1": 872, "symmetry": "A", "allowed_in": "Raman and infrared", "gruneisen_parameter": 0.1, "slope_cm-1_per_GPa": 4.1, "kinetic_energy_and_motion": "O 79%, Mo 21%; stretches Mo–O antisymmetrically"}, {"frequency_cm-1": 882, "symmetry": "B", "allowed_in": "Raman and infrared", "gruneisen_parameter": 0.15, "slope_cm-1_per_GPa": 6.0, "kinetic_energy_and_motion": "O 79%, Mo 21%; stretches Mo–O antisymmetrically"}, {"frequency_cm-1": 893, "symmetry": "B", "allowed_in": "Raman and infrared", "gruneisen_parameter": 0.08, "slope_cm-1_per_GPa": 3.4, "kinetic_energy_and_motion": "O 81%, Mo 18%; stretches Mo–O antisymmetrically"}, {"frequency_cm-1": 898, "symmetry": "A", "allowed_in": "Raman and infrared", "gruneisen_parameter": 0.14, "slope_cm-1_per_GPa": 5.6, "kinetic_energy_and_motion": "O 80%, Mo 20%; stretches Mo–O antisymmetrically"}, {"frequency_cm-1": 911, "symmetry": "B", "allowed_in": "Raman and infrared", "gruneisen_parameter": 0.19, "slope_cm-1_per_GPa": 7.8, "kinetic_energy_and_motion": "O 81%, Mo 19%; stretches Mo–O antisymmetrically"}, {"frequency_cm-1": 934, "symmetry": "A", "allowed_in": "Raman and infrared", "gruneisen_parameter": 0.12, "slope_cm-1_per_GPa": 5.0, "kinetic_energy_and_motion": "O 86%; stretches Mo–O antisymmetrically"}, {"frequency_cm-1": 942, "symmetry": "B", "allowed_in": "Raman and infrared", "gruneisen_parameter": 0.14, "slope_cm-1_per_GPa": 5.9, "kinetic_energy_and_motion": "O 87%; stretches Mo–O"}, {"frequency_cm-1": 964, "symmetry": "B", "allowed_in": "Raman and infrared", "gruneisen_parameter": 0.15, "slope_cm-1_per_GPa": 6.4, "kinetic_energy_and_motion": "O 97%; stretches Mo–O"}, {"frequency_cm-1": 969, "symmetry": "A", "allowed_in": "Raman and infrared", "gruneisen_parameter": 0.15, "slope_cm-1_per_GPa": 6.6, "kinetic_energy_and_motion": "O 96%; stretches Mo–O symmetrically"}, {"frequency_cm-1": 998, "symmetry": "A", "allowed_in": "Raman and infrared", "gruneisen_parameter": 0.04, "slope_cm-1_per_GPa": 2.0, "kinetic_energy_and_motion": "O 92%; stretches Mo–O"}, {"frequency_cm-1": 1006, "symmetry": "B", "allowed_in": "Raman and infrared", "gruneisen_parameter": 0.03, "slope_cm-1_per_GPa": 1.3, "kinetic_energy_and_motion": "O 89%; stretches Mo–O"}], "bulk_modulus_GPa": 22, "percent_change_of_axes_for_1_percent_of_volume": {"a": 0.24, "b": 0.43, "c": 0.38}}, "ground_state": {"method": "r²SCAN", "program": "dft", "energy_above_hull_meV_per_atom": 98, "magnetic_order": "none"}, "notes_on_the_results": {"notes": ["The lines at 37, 38, 50, 52, 59, 70, 76, 106 and 107 cm⁻¹ move too unevenly on the two sides to have a single slope. Squeezing and stretching give Grüneisen parameters of 6.82 and −0.90 at 37 cm⁻¹; 9.45 and 0.73 at 38 cm⁻¹; 4.96 and −2.81 at 50 cm⁻¹; 5.89 and 0.25 at 52 cm⁻¹; 3.57 and −0.35 at 59 cm⁻¹; 5.36 and −0.23 at 70 cm⁻¹; 1.17 and −1.99 at 76 cm⁻¹; 2.85 and 0.91 at 106 cm⁻¹; 2.31 and 0.61 at 107 cm⁻¹. Any other figure for such a line is the mean of the two sides', and counts as no value.", "Its harmonic spectrum, by frozen waves, has a mode of 26i cm⁻¹ at q = (1/2, 0, 1/2), so the crystal may distort at 0 K, and all of this is for the undistorted structure."]}, "run_times": {"this_property": ["r²SCAN relaxation in a fixed cell, 9 runs (20 atoms, 120 k-points): from 30 s (3 steps) to 57 s (6 steps) on 16 vCPUs (AMD EPYC), summing to 6.8 min.", "r²SCAN DFPT Γ-point phonons with their ground state, 3 runs (20 atoms, 24 k-points): 31 to 34 s each on 16 vCPUs (AMD EPYC), summing to 97 s.", "Together these used 2.3 vCPU-hours."]}}